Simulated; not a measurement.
{"formula": "Pd25Ge9", "space_group": "P-3", "property": "phonon spectrum", "method": {"name": "harmonic phonons by finite displacements in r²SCAN", "program": "The DFT code for the forces and phonopy 4.13 for the interpolation, with our own scripts for the force constants and sums", "known_error": "In our tests on crystals that r²SCAN makes metals without moments, the entropy at 298 K was typically 2% from the measured one and at worst 13% too low (13 crystals), the highest optical frequency at Γ, without any longitudinal shift, typically 4% and at worst 14% (14), and the zone's boundary wasn't tested."}, "notes": ["The force constants are from frozen waves at 4 distinct wavevectors, on a superlattice that is at least 14 Å across. The softest waves were calculated again with more k-points.", "The electrons are smeared by 0.15 eV, which weakens any anomaly that comes from the Fermi surface.", "The sums over the modes are given whether or not the crystal survives to each temperature, and leave out anharmonicity, thermal expansion and the electrons' part.", "The k-points can move a metal's low modes far: in our tests a denser mesh raised one by half in one metal, and made a large imaginary one real in another.", "An instability that the Fermi surface causes between the calculated wavevectors could be missed, as could a weak one to a uniform strain.", "The Debye temperature is that of a Debye spectrum with the same mean frequency, and can lie far from the usual one, which rests on the sound waves.", "The dispersion's lines are in the reciprocal axes of the conventional cell, and run from Γ up to the wave that doubles the primitive cell. A point with * is interpolated, which is least sure for the lowest branches, and can make a real mode imaginary. Only the lowest and the highest modes are listed, and … stands for the rest."], "structure": {"cell": {"a": 7.418, "c": 10.612}, "sites": [["Pd", "1a", 0, 0, 0], ["Pd", "2c", 0, 0, 0.2511], ["Pd", "2d", "1/3", "2/3", 0.1061], ["Pd", "2d", "1/3", "2/3", 0.7445], ["Pd", "6g", 0.072, 0.3434, 0.5812], ["Pd", "6g", 0.0704, 0.6924, 0.9307], ["Pd", "6g", 0.0932, 0.4195, 0.3147], ["Ge", "1b", 0, 0, 0.5], ["Ge", "2d", "1/3", "2/3", 0.4812], ["Ge", "6g", 0.0081, 0.665, 0.1777]], "relaxed_in": "r²SCAN", "starting_structure": "a calculated one from the Materials Project"}, "values": {"has_imaginary_modes": false, "highest_frequency_cm-1": 246, "optical_frequencies_at_gamma_cm-1": [38, 41, 41, 47, 49, 49, 67, 67, 74, 74, 74, 74, 76, 80, 80, 80, 80, 86, 86, 88, 88, 92, 92, 99, 99, 100, 100, 102, 105, 105, 111, 112, 114, 114, 115, 115, 117, 117, 118, 121, 123, 123, 124, 124, 124, 126, 130, 130, 132, 132, 132, 135, 138, 144, 144, 149, 155, 155, 155, 155, 159, 159, 159, 159, 164, 172, 172, 173, 175, 176, 176, 178, 179, 186, 186, 186, 188, 188, 190, 195, 202, 203, 203, 208, 208, 212, 215, 216, 216, 218, 218, 220, 222, 222, 222, 227, 227, 246, 246], "frequencies_at_zone_boundary_cm-1": {"M": [16, 39, 40, 42, 48, 50, 54, 57, 59, 63, 67, 68, 69, 71, 73, 78, 82, 82, 84, 86, 88, 88, 91, 92, 92, 95, 96, 98, 101, 102, 102, 105, 106, 107, 110, 110, 112, 112, 115, 116, 118, 120, 121, 121, 125, 126, 126, 129, 130, 132, 133, 135, 136, 138, 138, 141, 142, 145, 147, 147, 150, 151, 156, 156, 158, 159, 162, 162, 165, 167, 169, 170, 171, 174, 177, 177, 182, 184, 185, 186, 190, 195, 197, 201, 203, 204, 204, 205, 209, 211, 218, 219, 220, 222, 224, 224, 225, 225, 226, 228, 246, 246], "L": [17, 37, 43, 47, 50, 53, 54, 55, 56, 63, 63, 65, 68, 70, 71, 76, 80, 84, 86, 86, 89, 90, 94, 94, 95, 98, 98, 99, 100, 101, 105, 106, 108, 108, 111, 112, 113, 114, 116, 116, 120, 121, 122, 122, 124, 125, 125, 128, 128, 129, 130, 134, 136, 137, 138, 140, 141, 142, 144, 145, 146, 150, 151, 154, 154, 158, 161, 164, 168, 168, 170, 174, 176, 176, 179, 180, 184, 185, 185, 189, 191, 197, 197, 199, 201, 202, 205, 206, 208, 211, 218, 218, 220, 222, 223, 224, 224, 225, 228, 228, 246, 246], "A": [24, 24, 27, 30, 30, 54, 54, 56, 66, 66, 66, 68, 68, 68, 68, 78, 78, 78, 79, 82, 82, 90, 90, 95, 95, 96, 96, 99, 99, 99, 102, 104, 105, 105, 112, 112, 112, 113, 113, 113, 119, 119, 119, 119, 121, 122, 126, 130, 130, 130, 132, 132, 135, 136, 136, 137, 137, 138, 152, 152, 152, 156, 157, 157, 162, 162, 166, 169, 169, 171, 172, 174, 179, 179, 179, 181, 181, 183, 184, 190, 192, 192, 193, 201, 201, 202, 211, 211, 213, 213, 216, 216, 217, 217, 220, 221, 221, 222, 227, 227, 246, 246]}, "dispersion_cm-1": {"(ζ, 0, 0)": {"ζ = 0": [0, 0, 0, 38, 41, 41, 47, 49, 49, 67, 67, 74, 74, 74, 74, 76, 80, 80, 80, 80, 86, 86, 88, 88, "…", 220, 222, 222, 222, 227, 227, 246, 246], "ζ = 1/4*": [22, 25, 27, 41, 43, 50, 54, 55, 58, 62, 66, 67, 71, 74, 75, "…", 224, 227, 227, 246, 246], "ζ = 1/2": [16, 39, 40, 42, 48, 50, 54, 57, 59, 63, 67, 68, 69, 71, 73, "…", 225, 226, 228, 246, 246]}, "(ζ, ζ, 0)": {"ζ = 0": [0, 0, 0, 38, 41, 41, 47, 49, 49, 67, 67, 74, 74, 74, 74, 76, 80, 80, 80, 80, 86, 86, 88, 88, "…", 220, 222, 222, 222, 227, 227, 246, 246], "ζ = 1/3*": [35, 35, 38, 48, 48, 53, 53, 53, 59, 65, 65, 67, 67, 70, 75, 75, 78, 82, 83, 83, 87, 89, "…", 224, 224, 225, 225, 227, 228, 246, 246], "ζ = 1/2": [16, 39, 40, 42, 48, 50, 54, 57, 59, 63, 67, 68, 69, 71, 73, "…", 225, 226, 228, 246, 246]}, "(0, 0, ζ)": {"ζ = 0": [0, 0, 0, 38, 41, 41, 47, 49, 49, 67, 67, 74, 74, 74, 74, 76, 80, 80, 80, 80, 86, 86, 88, 88, "…", 220, 222, 222, 222, 227, 227, 246, 246], "ζ = 1/4*": [14, 14, 32, 35, 37, 37, 52, 52, 53, 67, 67, 69, 69, 71, 76, 76, 78, 81, 83, 84, 84, 89, 89, "…", 220, 222, 222, 222, 227, 227, 246, 246], "ζ = 1/2": [24, 24, 27, 30, 30, 54, 54, 56, 66, 66, 66, 68, 68, 68, 68, 78, 78, 78, 79, 82, 82, 90, 90, "…", 220, 221, 221, 222, 227, 227, 246, 246]}}, "density_of_states": {"bin_width_cm-1": 20, "percent_of_modes": [0, 3, 5, 8, 11, 14, 13, 10, 10, 8, 9, 7, 2]}, "mean_frequency_cm-1": 137, "mean_frequency_by_element_cm-1": {"Pd": 129, "Ge": 160}, "debye_temperature_of_the_mean_frequency_K": 264, "widest_gap_cm-1": 18, "branch_groups": [{"branches": 100, "range_cm-1": [0, 228], "kinetic_energy_percent": {"Pd": 74, "Ge": 26}}, {"branches": 2, "range_cm-1": [246, 246], "kinetic_energy_percent": {"Ge": 60, "Pd": 40}}], "zero_point_energy_meV_per_atom": 25.5, "vibrational_free_energy_meV_per_atom": {"50 K": 25, "100 K": 20, "200 K": -3, "298 K": -38, "600 K": -187, "1000 K": -445}, "vibrational_entropy_J_per_K_mol_atoms": {"50 K": 5.0, "100 K": 14.6, "200 K": 28.9, "298 K": 38.3, "600 K": 55.3, "1000 K": 68.0}, "isochoric_heat_capacity_J_per_K_mol_atoms": {"50 K": 9.3, "100 K": 17.9, "200 K": 22.8, "298 K": 23.9, "600 K": 24.7, "1000 K": 24.8}, "isochoric_specific_heat_at_298_K_J_per_g_K": 0.245, "mean_on_site_force_constant_N_per_m": {"Pd": 122, "Ge": 123}, "rms_displacement_along_one_axis_at_298_K_Å": {"Pd": 0.099, "Ge": 0.092}, "rms_displacement_along_one_axis_at_0_K_Å": {"Pd": 0.04, "Ge": 0.042}, "rms_displacement_by_axis_at_298_K_Å": {"Pd": {"c": 0.097, "perpendicular to c": 0.101}, "Ge": {"c": 0.091, "perpendicular to c": 0.092}}}, "ground_state": {"method": "r²SCAN", "program": "dft", "energy_above_hull_meV_per_atom": 15, "magnetic_order": "none"}, "notes_on_the_results": {"notes": ["The zone's boundary is listed only where a wave doubles the cell. The softest mode there has 94% of its kinetic energy on Pd. Pd moves furthest."]}, "run_times": {"this_property": ["r²SCAN single point, 282 runs: from 22 s (34 atoms, 96 k-points) to 9.9 min (68 atoms, 96 k-points) on 16 vCPUs, summing to 19 h.", "phonopy, phonon spectrum and thermal properties from given force constants (34 atoms): 6 s on 4 vCPUs (AMD EPYC).", "phonopy, phonon density of states from given force constants (34 atoms): 3 s on 4 vCPUs (AMD EPYC).", "phonopy, phonon dispersion from given force constants (34 atoms): 2 s on 4 vCPUs (AMD EPYC).", "Together these used 300 vCPU-hours."]}}